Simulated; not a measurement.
{"formula": "TiVRh6", "space_group": "P4/mmm", "property": "optical response and colour of a metal", "method": {"name": "r²SCAN", "program": "dft", "known_error": "In our tests on 21 metals, its reflectance near 633 nm missed the measured one by 4 percentage points in the median, but by 19 to 28 in copper, TiN and AuAl₂, and in an earlier test by 38 in VN."}, "notes": ["The spectrum is that of independent particles, without local fields or spin–orbit coupling. The free electrons' damping isn't calculated, but taken as 0.1 eV. The transitions between bands are smeared by 0.1 eV, and their lifetimes, which would smooth peaks and dips, are left out.", "A reflectance is a flat surface's at normal incidence, and the colour is that of its mirror reflection in daylight. They and ε are means over polarisations. The film is free-standing and has that mean ε, and the sunlight is AM1.5G. The sphere is far smaller than the wavelength, and a value for a range is a mean over photon energy.", "The lowest plasmon is taken as the first energy at which ε₁ rises through zero with an ε₂ under 2, or under 5 if that zero is sharp. The strongest peak of energy loss can lie far higher. Over 8 eV ε₁ often grazes zero, so the plasmon can be many eV wide, and another zero could have counted. Its energy hasn't been tested against measurement."], "values": {"unscreened_plasma_energy_of_free_electrons_eV": 5.72, "least_unscreened_plasma_energy_over_polarisations_eV": 5.44, "polarisation_of_plasmon_and_onset": "none, as they are those of the mean ε", "lowest_plasmon_eV": 9.48, "interband_onset_eV": null, "reflectance_percent": {"450 nm": 74, "550 nm": 71, "633 nm": 70, "650 nm": 71}, "permittivity_at_633_nm": {"ε1": -8.0, "ε2": 54}, "interband_ε2": {"0.5 eV": 37, "0.75 eV": 43, "1 eV": 62, "1.25 eV": 59, "1.5 eV": 67, "2 eV": 53, "3 eV": 25, "5 eV": 6.1}, "plasmonic_quality_−ε1/ε2_at_633_nm": 0.15, "colour_CIELAB": {"L*": 87, "a*": 0, "b*": -2, "C*": 2}, "sunlight_absorbed_by_an_opaque_piece_percent": 30, "daylight_through_a_10_nm_film_percent": 7, "width_of_hyperbolic_range_eV": 0.0, "absorption_of_a_small_sphere_in_water_um2_per_um3": {"400 to 700 nm": 6.0, "700 to 1350 nm": 2.1}, "mean_interband_ε2_from_800_to_2500_nm": 55}, "structure": {"cell": {"a": 3.797, "c": 7.597}, "sites": [["Ti", "1a", 0, 0, 0], ["V", "1b", 0, 0, 0.5], ["Rh", "1c", 0.5, 0.5, 0], ["Rh", "1d", 0.5, 0.5, 0.5], ["Rh", "4i", 0, 0.5, 0.2557]], "relaxed_in": "r²SCAN", "starting_structure": "a calculated one from the Alexandria database"}, "ground_state": {"method": "r²SCAN", "program": "dft", "energy_above_hull_meV_per_atom": 0, "magnetic_order": "none"}, "notes_on_the_results": {"notes": ["The free electrons' plasma energy is 5.72 eV (5.9 across c and 5.4 along c). The mean ε₁ first rises through zero at 0.69 eV, but with an ε₂ of 48 that is too damped to count as a plasmon. The lowest zero that is sharp, or has little loss, is the plasmon at 9.48 eV.", "Up to 8 eV, the mean ε₂ of the transitions between bands has a local peak of 67 at 1.5 eV. It is already over 1 at 0.3 eV, the lowest energy that is looked at, so no onset is given. A clear window, in which it stays under 1 just above the plasmon, is looked for only where the plasmon lies under 5 eV.", "The absorption of a small sphere of it in water has no strong, clear peak between 0.5 and 5 eV, but rises to 58 μm² per μm³ by 5 eV. The sphere's plasmon needs ε₁ near −3.5 and a small ε₂."]}, "run_times": {"this_property": ["r²SCAN single point with independent-particle optics (8 atoms, 512 k-points, 140 bands, k·p interpolation between the k-points): 2.4 min on 4 vCPUs (AMD EPYC)."]}}